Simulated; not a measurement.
{"formula": "EuHgGeSe4", "space_group": "Ama2", "property": "altermagnetism and spin splitting", "method": {"name": "r²SCAN+rVV10", "program": "dft", "known_error": "Its classing of a given order agreed with a second analysis for all 137 antiferromagnets in our tests, so it is as sure as the calculated order and structure."}, "notes": ["These values belong to the calculated collinear order, which may well not be the real one, and another order would have others.", "The values leave out spin–orbit coupling.", "The remaining notes are on the crystal's structure and ground state.", "r²SCAN can make the volume of a compound of divalent Eu 5% too small.", "r²SCAN puts europium's filled 4f states too high, so the real gap may be much wider than r²SCAN's.", "The ground state's band edges weren't searched for again with spin–orbit coupling, so its gap with that may be too wide. The ground state's two gaps alone don't show whether spin–orbit coupling has inverted the bands.", "With spin–orbit coupling a gap in r²SCAN+rVV10 is usually too narrow, unless the bands are inverted, so it needn't be nearer the real one than the gap without.", "r²SCAN+rVV10 can choose the wrong magnetic order, or give one to a crystal that really has none."], "caution": "Some of these results are doubtful; see the notes after them.", "values": {"is_altermagnet": false, "largest_spin_moment_within_a_sphere_μB": 6.83, "best_other_order_less_best_altermagnet_meV_per_magnetic_atom": -0.4}, "structure": {"cell": {"a": 10.648, "b": 10.546, "c": 6.698}, "sites": [["Eu", "4a", 0, 0, 0], ["Hg", "4b", 0.25, 0.1722, 0.4454], ["Ge", "4b", 0.25, 0.2838, 0.985], ["Se", "4b", 0.25, 0.0869, 0.8052], ["Se", "4b", 0.25, 0.4382, 0.7346], ["Se", "8c", 0.0712, 0.2724, 0.1973]], "relaxed_in": "r²SCAN+rVV10", "starting_structure": "a calculated one from the Open Quantum Materials Database"}, "ground_state": {"method": "r²SCAN+rVV10", "program": "dft", "energy_above_hull_meV_per_atom": 0, "magnetic_order": "antiferromagnetic"}, "notes_on_the_results": {"notes": ["In the calculated order, spins are opposed in all of the Eu–Eu pairs at 5.32 Å and in half at 6.25 Å. The real crystal's pattern can be another.", "It isn't an altermagnet, since a translation takes one spin's atoms to the other's, which makes the two spins' bands the same at every k-point. Of the orders that were searched, the best altermagnet lies within 1 meV per Eu of it, which is too close to rank. That compares the best order of each sort on the structure and k-points of the search's rougher runs, and so leaves out what each gains by relaxing."]}}